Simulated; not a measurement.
{"formula": "La3Sc4Ga4", "space_group": "Immm", "property": "orbital make-up of the electronic states", "method": {"name": "r²SCAN, with Löwdin's projections of the states", "program": "our DFT code", "known_error": "In our tests on 61 crystals, our DFT code and VASP agreed within 0.05 eV on a centre and 1 point on a share nine times in ten, but another choice of orbitals often changes a share by 10 to 60% of itself, and typically moves a centre by 0.1 eV, or by 0.3 for an early metal's d and 0.7 for a metal's p."}, "notes": ["Our DFT code projects the states on free atoms' orbitals, made orthogonal by Löwdin's method, and our own script averages over energy, so counts and shares are approximate.", "A shell's centre is the mean energy of the middle 80% of its filled states, over all its element's atoms, and its marks are the means around their 10% and 90% points. Its count includes its share of the bonds, so a formally empty shell has one too.", "Energies are from the Fermi level, and states are counted down to −12 eV, or −17 for La 5d, Sc 3d, Ga 4s and Ga 4p. A shell may have gaps between its marks, so its centre is a mean and needn't be a level. Weight in a distant band can pull a mark far out, and the centre too.", "Densities of states are of both spins, and are converged to about 5%, except beside narrow peaks and in dips. Those at the Fermi level are averaged over about 0.1 eV, so beside a steep edge they take in its tail.", "The rest of the states lies in shells that aren't named, such as most elements' outer s, or in no orbital, as between the atoms. Most metals' empty p shells aren't projected on, so their neighbours' counts and shares take in part of that weight.", "The d shells of La and Sc are wide enough to take in part of the neighbours' states, so their weight in the filled states and at the Fermi level can be too high.", "The f shell of La is empty in the free atom, so its count is mixed in from other states, and its weight in the filled states and at the Fermi level depends much on the projection.", "The remaining notes are on the crystal's structure and ground state.", "r²SCAN can give a metal moments that are too large, or that the real one lacks, and can choose the wrong order."], "caution": "The crystal's structure or ground state is in some doubt; see the notes after the results.", "values": {"filled_shells": {"La 5d": {"electrons_per_atom": 2.2, "centre_eV": -1.63, "lower_mark_eV": -5.3, "upper_mark_eV": -0.4}, "La 4f": {"electrons_per_atom": 0.1, "centre_eV": -1.02, "lower_mark_eV": -3.4, "upper_mark_eV": -0.2}, "Sc 3d": {"electrons_per_atom": 1.7, "centre_eV": -1.24, "lower_mark_eV": -4.0, "upper_mark_eV": -0.2}, "Ga 4s": {"electrons_per_atom": 1.2, "centre_eV": -6.16, "lower_mark_eV": -7.0, "upper_mark_eV": -4.3}, "Ga 4p": {"electrons_per_atom": 2.6, "centre_eV": -1.53, "lower_mark_eV": -3.1, "upper_mark_eV": -0.7}}, "states_at_the_fermi_level_per_eV_per_atom": 0.64, "mean_states_per_eV_per_atom_in_ranges_from_the_fermi_level": {"−1.5 to 0 eV": 0.95, "−0.3 to 0 eV": 0.52, "0 to 0.3 eV": 0.8, "0 to 1.5 eV": 1.19}, "shares_at_the_fermi_level_percent": {"Sc 3d": 53, "La 5d": 26, "Ga 4p": 10, "La 4f": 3, "Ga 4s": 1, "the rest": 7}, "states_at_the_fermi_level_per_eV_per_atom_of_its_element": {"La 5d": 0.62, "La 4f": 0.068, "Sc 3d": 0.93, "Ga 4s": 0.014, "Ga 4p": 0.17}}, "structure": {"cell": {"a": 4.654, "b": 7.595, "c": 15.706}, "sites": [["La", "2a", 0, 0, 0], ["La", "4j", 0.5, 0, 0.387], ["Sc", "8l", 0, 0.2964, 0.3265], ["Ga", "4h", 0, 0.184, 0.5], ["Ga", "4i", 0, 0, 0.2129]], "relaxed_in": "r²SCAN", "starting_structure": "a calculated one from the Alexandria database"}, "ground_state": {"method": "r²SCAN", "program": "our DFT code", "energy_above_hull_meV_per_atom": 48, "magnetic_order": "ferromagnetic", "kind_of_order_is_decided_in_this_method": false}, "notes_on_the_results": {"notes": ["Within 1.5 eV of the Fermi level the density of states, per eV and atom and averaged over about 0.1 eV, is highest (1.59) at +0.65 eV. Within 1.5 eV of the Fermi level it is lowest (0.38) at −0.30 eV.", "The remaining notes are on the crystal's structure and ground state.", "The magnetic order is undecided, since the lowest states are too close to rank with confidence."]}, "run_times": {"this_property": ["Our DFT code, r²SCAN single point with density of states (11 atoms, 8×8×8 k-mesh, 15×15×15 k-mesh for the density of states, spin-polarised): 2.8 min on 16 vCPUs (AMD EPYC)."]}}